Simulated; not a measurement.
{"formula": "C8H8I2NO2Rh", "space_group": "P-1", "property": "orbital make-up of the electronic states", "method": {"name": "r²SCAN+rVV10, with Löwdin's projections of the states", "program": "our DFT code", "known_error": "In our tests on 61 crystals, our DFT code and VASP agreed within 0.05 eV on a centre and 1 point on a share nine times in ten, but another choice of orbitals often changes a share by 10 to 60% of itself, and typically moves a centre by 0.1 eV, or by 0.3 for an early metal's d and 0.7 for a metal's p."}, "notes": ["Our DFT code projects the states on free atoms' orbitals, made orthogonal by Löwdin's method, and our own script averages over energy, so counts and shares are approximate.", "A shell's centre is the mean energy of the middle 80% of its filled states, over all its element's atoms, and its marks are the means around their 10% and 90% points. Its count includes its share of the bonds, so a formally empty shell has one too.", "What a shell has below the lowest energy that is counted, as in the 2s bands of N, O and F, is left out, so its count can be short.", "Energies are from the valence-band top, and states are counted down to −12 eV. A shell may have gaps between its marks, so its centre is a mean and needn't be a level. Weight in a distant band can pull a mark far out, and the centre too.", "The shares of the highest filled and the lowest empty state are means over any states that are degenerate with them. Those within 0.3 eV can differ, since a flatter band nearby can outweigh that state.", "The rest of the states lies in shells that aren't named, such as most elements' outer s, or in no orbital, as between the atoms. Most metals' empty p shells aren't projected on, so their neighbours' counts and shares take in part of that weight.", "These states are calculated without spin–orbit coupling, which would split I 5p.", "The remaining notes are on the crystal's structure and ground state.", "In a crystal of molecules, the gap in r²SCAN+rVV10 was typically 35 to 45% narrower than by G₀W₀ in our tests."], "values": {"filled_shells": {"N 2p": {"electrons_per_atom": 2.5, "centre_eV": -6.29, "lower_mark_eV": -8.4, "upper_mark_eV": -2.8}, "H 1s": {"electrons_per_atom": 0.6, "centre_eV": -6.24, "lower_mark_eV": -9.8, "upper_mark_eV": -4.3}, "Rh 4d": {"electrons_per_atom": 8.1, "centre_eV": -1.93, "lower_mark_eV": -6.8, "upper_mark_eV": -0.1}, "C 2p": {"electrons_per_atom": 2.6, "centre_eV": -5.74, "lower_mark_eV": -9.0, "upper_mark_eV": -2.5}, "O 2p": {"electrons_per_atom": 4.4, "centre_eV": -6.42, "lower_mark_eV": -9.1, "upper_mark_eV": -3.5}, "I 5p": {"electrons_per_atom": 5.5, "centre_eV": -1.04, "lower_mark_eV": -2.3, "upper_mark_eV": -0.2}}, "shares_within_0.3_eV_of_the_valence_band_top_percent": {"I 5p": 55, "Rh 4d": 33, "C 2p": 3, "O 2p": 1, "the rest": 7}, "shares_within_0.3_eV_of_the_conduction_band_bottom_percent": {"C 2p": 69, "N 2p": 20, "H 1s": 2, "I 5p": 2, "Rh 4d": 2, "the rest": 4}, "shares_of_the_highest_filled_state_percent": {"Rh 4d": 66, "I 5p": 13, "C 2p": 7, "N 2p": 1, "O 2p": 1, "the rest": 13}, "shares_of_the_lowest_empty_state_percent": {"C 2p": 70, "N 2p": 19, "H 1s": 2, "I 5p": 2, "Rh 4d": 1, "O 2p": 1, "the rest": 5}}, "structure": {"cell": {"a": 6.952, "b": 7.415, "c": 12.653, "alpha": 78.27, "beta": 86.53, "gamma": 75.87}, "sites": [["N", "2i", 0.2454, 0.3615, 0.2917], ["H", "2i", 0.0419, 0.6189, 0.2398], ["H", "2i", 0.1773, 0.6062, 0.3575], ["H", "2i", 0.2204, 0.3227, 0.4581], ["H", "2i", 0.2977, 0.627, 0.2278], ["H", "2i", 0.2705, 0.3845, 0.1258], ["H", "2i", 0.3216, 0.9689, 0.4825], ["H", "2i", 0.3792, 0.0356, 0.1371], ["H", "2i", 0.4156, 0.8229, 0.3204], ["Rh", "2i", 0.2222, 0.6972, 0.7932], ["C", "2i", 0.165, 0.9388, 0.7131], ["C", "2i", 0.1864, 0.5683, 0.2785], ["C", "2i", 0.1889, 0.7738, 0.9244], ["C", "2i", 0.2569, 0.2508, 0.3907], ["C", "2i", 0.2856, 0.2859, 0.2024], ["C", "2i", 0.3145, 0.0563, 0.4025], ["C", "2i", 0.3451, 0.0921, 0.2103], ["C", "2i", 0.3624, 0.9753, 0.3117], ["O", "2i", 0.131, 0.0881, 0.6601], ["O", "2i", 0.1704, 0.8225, 0.0054], ["I", "2i", 0.2818, 0.5865, 0.6019], ["I", "2i", 0.3052, 0.3376, 0.9009]], "relaxed_in": "r²SCAN+rVV10", "starting_structure": "a measured one from the Crystallography Open Database"}, "ground_state": {"method": "r²SCAN+rVV10", "program": "our DFT code", "energy_above_hull_meV_per_atom": 216, "magnetic_order": "none"}, "run_times": {"this_property": ["Our DFT code, r²SCAN+rVV10 single point with density of states (44 atoms, 48 k-points, 360-point k-mesh for the density of states): 2.6 min on 16 vCPUs (AMD EPYC)."]}}